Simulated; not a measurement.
{"formula": "BaCaIr2Si2", "space_group": "P4mm", "property": "orbital make-up of the electronic states", "method": {"name": "r²SCAN+rVV10, with Löwdin's projections of the states", "program": "our DFT code", "known_error": "In our tests on 61 crystals, our DFT code and VASP agreed within 0.05 eV on a centre and 1 point on a share nine times in ten, but another choice of orbitals often changes a share by 10 to 60% of itself, and typically moves a centre by 0.1 eV, or by 0.3 for an early metal's d and 0.7 for a metal's p."}, "notes": ["Our DFT code projects the states on free atoms' orbitals, made orthogonal by Löwdin's method, and our own script averages over energy, so counts and shares are approximate.", "The values leave out spin–orbit coupling."], "caution": "The crystal's structure or ground state is in some doubt; see the notes after the results.", "structure": {"cell": {"a": 4.091, "c": 8.419}, "sites": [["Ba", "1a", 0, 0, 0], ["Ca", "1b", 0.5, 0.5, 0.3781], ["Ir", "2c", 0.5, 0, 0.6549], ["Si", "1a", 0, 0, 0.5048], ["Si", "1b", 0.5, 0.5, 0.8011]], "relaxed_in": "r²SCAN+rVV10", "starting_structure": "a calculated one from the Open Quantum Materials Database"}, "values": {"filled_shells": null, "shares_at_the_fermi_level_percent": null}, "ground_state": {"method": "r²SCAN+rVV10", "program": "our DFT code", "energy_above_hull_meV_per_atom": 30, "magnetic_order": "ferromagnetic", "kind_of_order_is_decided_in_this_method": false}, "notes_on_the_results": {"notes": ["A run for this analysis departs from the ground state's: a moment differs by 0.29 μB. So one of the two isn't converged, or they are in different states. For that reason its figures, which follow, don't count as the crystal's values. Filled states per atom, of the shells that this analysis covers, with their centre, and in brackets their mean energies around the 10% and the 90% mark: Ba 5p, 6.0 electrons at −13.83 eV (−14.15 to −13.33); Ir 5d, 8.2 electrons at −3.56 eV (−6.22 to −1.54); Si 3p, 3.2 electrons at −3.59 eV (−6.46 to −0.89). Energies are from the Fermi level, and states are counted down to −12 eV, or −17 for Ba 5p and Si 3p. A shell may have gaps between its marks, and a little weight in a distant band can pull either one far out.", "A run for this analysis departs from the ground state's: a moment differs by 0.29 μB. So one of the two isn't converged, or they are in different states. For that reason its figures, which follow, don't count as the crystal's values. States at the Fermi level, per eV and per atom of each element: Ba 5d 0.813, Ca 3d 0.409, Ir 5d 0.223 and Si 3p 0.236. So the states there are 29% Ba 5d, 15% Ca 3d, 16% Ir 5d, 17% Si 3p and 23% in other orbitals. The d shells of Ba and Ca are wide enough to take in part of their neighbours' states, so their shares can be too high. All the states, of both spins, per eV and atom: 0.464 at the Fermi level. Below it they average 0.543 over 0.3 eV and 0.454 over 1.5 eV, and above it 0.372 and 0.518. Within 1.5 eV of the Fermi level, and averaged over about 0.1 eV, that density is highest (0.84) at +1.25 eV. It is lowest (0.24) at −0.85 eV.", "The remaining notes are on the crystal's structure and ground state.", "The magnetic order is undecided, since no order with opposed spins was tried. DFT often gives a metal weak moments that the real one lacks, so this one's may not be real."]}, "run_times": {"this_property": ["Our DFT code, r²SCAN+rVV10 single point with density of states, 8 runs (6 atoms, 2,048-point k-mesh for the density of states, spin-polarised): from 45 s (405 k-points) to 96 s (1,183 k-points) on 16 vCPUs (AMD EPYC), summing to 8.8 min.", "Of these, the runs added for the analysis of the shells (methods run: r²SCAN+rVV10) used 75 vCPU-minutes.", "Of these, the runs added for the analysis of the Fermi level (methods run: r²SCAN+rVV10) used 66 vCPU-minutes.", "A calculation may also rest on runs that weren't added for it."]}}